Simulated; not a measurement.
{"formula": "Bi12TiO20", "space_group": "I23", "property": "the elastic constants, and the bulk, shear and Young's moduli, in a hybrid", "method": {"name": "small strains in a hybrid, starting from the crystal as relaxed in HSEsol", "program": "dft", "run_in": "HSEsol", "as_run": ["The DFT code strained the relaxed crystal in HSEsol. Its stresses are corrected for a coarse k-mesh by runs of r²SCAN."], "in_general": "The crystal is strained slightly along each independent direction, in the hybrid that relaxed it and its own magnetic order. Each cell's atoms are relaxed on a coarse k-mesh, and r²SCAN's change of stress on a fine one corrects for that, except in a magnetic or correlated insulator, or where a strain nearly closes r²SCAN's gap. The moduli are Hill's means at 0 K. The DFT code relaxes the crystal and each strained cell's atoms, and gives the stresses. Our own scripts combine them and fit the constants."}, "notes": ["The DFT code strained the relaxed crystal in HSEsol. Its stresses are corrected for a coarse k-mesh by runs of r²SCAN."], "values": {"bulk_modulus_in_GPa": 65, "shear_modulus_in_GPa": 34, "Young's_modulus_in_GPa": 87}, "structure": {"cell": {"a": 10.099}, "sites": [["Bi", "24f", 0.0161, 0.176, 0.3192], ["Ti", "2a", 0, 0, 0], ["O", "8c", 0.1927, 0.1927, 0.1927], ["O", "8c", 0.3966, 0.3966, 0.3966], ["O", "24f", 0.0126, 0.3663, 0.7471]], "relaxed_in": "HSEsol", "starting_structure": "a calculated one from the Materials Project"}, "notes_on_the_results": {"notes": ["Elastic constants in GPa (atoms relaxed under strains of about 1%): C₁₁ = 135, C₁₂ = 29.3, C₄₄ = 25.4.", "A polycrystal, by Hill's mean: bulk modulus 64.6 GPa, shear modulus 34.3 GPa, Young's modulus 87.3 GPa, Poisson's ratio 0.27.", "Held at the hybrid's lattice and not its own, and with its atoms relaxed, r²SCAN gives a bulk modulus of 74.0 GPa and a shear modulus of 37.3 GPa."]}, "run_times": {"this_calculation": ["r²SCAN relaxation in a fixed cell for the elastic constants, 3 runs (33 atoms, 32 k-points): from 42 s (6 steps) to 58 s (7 steps) on 16 vCPUs, summing to 2.5 min.", "HSEsol relaxation in a fixed cell for the elastic constants, 2 runs (33 atoms, 2×2×2 k-mesh): 7.0 min (9 steps) and 16 min (7 steps) on 16 vCPUs.", "r²SCAN single point for the elastic constants, 2 runs (33 atoms, 2×2×2 k-mesh): 21 s each on 4 vCPUs (Intel Xeon).", "r²SCAN single point for the elastic constants, 2 runs (33 atoms, 32 k-points): 15 to 23 s each on 16 vCPUs (AMD EPYC).", "Together these used 7.0 vCPU-hours."]}}